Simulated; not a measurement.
{"series": "Ions by the loss of Cl from GeHₙCl, in the gas", "what_changes": "the number of H ligands, n", "about": "These values are gathered from the members' own records, and the series may have further members that aren't given here. A pair of members is compared in the methods that have both. The methods disagree on it if two put it in opposite orders, each by more than any stated margin, and it's otherwise too close to tell if one is within that margin. Signs are counted likewise. A percentage is null where the mean size is within the margin. Agreement between methods doesn't show that they're right.", "quantities": [{"quantity": "the threshold at 0 K of dissociative attachment, with the electron on what is lost, in eV", "methods_and_checks": ["A threshold is the least energy that an electron has to bring for the parts at rest, with no barrier or resonance calculated, and a negative one means that the step gives out energy. Single points in PySCF, in a triple-zeta basis with diffuse functions (quadruple zeta for CCSD(T)), on ωB97X-D3(BJ) structures, with a shared spin–orbit shift and, unless the value is vertical, zero-point energy. A member may never have been made. Each ion has the lowest form that any start reached. Other isomers weren't searched for, and may lie lower. Thresholds of attachment aren't checked against measurements."], "members": [{"member": "e⁻ + GeCl → Ge + Cl⁻", "note": "One determinant may give only part of the spin–orbit lowering of the free Ge, so thresholds that produce it may be too high.", "ωB97M-V": 0.48, "PBE0-D3(BJ)": 0.57, "r²SCAN-D4": 0.6, "B2GP-PLYP-D3(BJ)": 0.52, "CCSD(T)": 0.45}, {"member": "e⁻ + GeHCl → GeH + Cl⁻", "ωB97M-V": 0.45, "PBE0-D3(BJ)": 0.52, "r²SCAN-D4": 0.5, "B2GP-PLYP-D3(BJ)": 0.49, "CCSD(T)": 0.45}, {"member": "e⁻ + GeH2Cl → GeH2 + Cl⁻", "ωB97M-V": -0.61, "PBE0-D3(BJ)": -0.38, "r²SCAN-D4": -0.3, "B2GP-PLYP-D3(BJ)": -0.48, "CCSD(T)": -0.56}, {"member": "e⁻ + GeH3Cl → GeH3 + Cl⁻", "ωB97M-V": 0.51, "PBE0-D3(BJ)": 0.55, "r²SCAN-D4": 0.47, "B2GP-PLYP-D3(BJ)": 0.57, "CCSD(T)": 0.55}], "agreement": {"margin": 0.05, "all methods": {"on_each_member's_sign": {"agree": 4, "disagree": 0}, "on_each_pair's_order": {"agree": 3, "disagree": 1, "too_close_to_tell": 2}}, "PBE0-D3(BJ) against ωB97M-V": {"on_each_member's_sign": {"agree": 4, "disagree": 0}, "on_each_pair's_order": {"agree": 3, "disagree": 0, "too_close_to_tell": 3}, "mean_difference": 0.107, "mean_absolute_difference_as_percent_of_the_mean_size": 21.0, "mean_absolute_difference_in_changes_between_members_as_percent_of_their_mean_size": 17.4}, "r²SCAN-D4 against ωB97M-V": {"on_each_member's_sign": {"agree": 4, "disagree": 0}, "on_each_pair's_order": {"agree": 3, "disagree": 0, "too_close_to_tell": 3}, "mean_difference": 0.11, "mean_absolute_difference_as_percent_of_the_mean_size": 25.4, "mean_absolute_difference_in_changes_between_members_as_percent_of_their_mean_size": 33.0}, "B2GP-PLYP-D3(BJ) against ωB97M-V": {"on_each_member's_sign": {"agree": 4, "disagree": 0}, "on_each_pair's_order": {"agree": 4, "disagree": 0, "too_close_to_tell": 2}, "mean_difference": 0.0675, "mean_absolute_difference_as_percent_of_the_mean_size": 13.2, "mean_absolute_difference_in_changes_between_members_as_percent_of_their_mean_size": 8.6}, "CCSD(T) against ωB97M-V": {"on_each_member's_sign": {"agree": 4, "disagree": 0}, "on_each_pair's_order": {"agree": 4, "disagree": 0, "too_close_to_tell": 2}, "mean_difference": 0.015, "mean_absolute_difference_as_percent_of_the_mean_size": 5.9, "mean_absolute_difference_in_changes_between_members_as_percent_of_their_mean_size": 8.3}}}, {"quantity": "the threshold at 0 K of dissociative ionisation, in eV", "methods_and_checks": ["A threshold is the least energy that an electron has to bring for the parts at rest, with no barrier or resonance calculated, and a negative one means that the step gives out energy. Single points in PySCF, in a triple-zeta basis with diffuse functions (quadruple zeta for CCSD(T)), on ωB97X-D3(BJ) structures, with a shared spin–orbit shift and, unless the value is vertical, zero-point energy. A member may never have been made. Each ion has the lowest form that any start reached. Other isomers weren't searched for, and may lie lower. The check that follows covers only the members that are marked as within it. On 16 measured thresholds of dissociative ionisation (of halomethanes, three hydrides and three carbonyls), ωB97M-V is off by a mean of 0.25 eV (2.1%), which passes the limit of 3% that was set beforehand, as do its trends."], "members": [{"member": "e⁻ + GeCl → Ge⁺ + Cl + 2 e⁻", "ωB97M-V": 11.73, "PBE0-D3(BJ)": 11.92, "r²SCAN-D4": 12.12, "B2GP-PLYP-D3(BJ)": 11.75, "CCSD(T)": 11.77}, {"member": "e⁻ + GeHCl → GeH⁺ + Cl + 2 e⁻", "ωB97M-V": 11.71, "PBE0-D3(BJ)": 11.88, "r²SCAN-D4": 12.07, "B2GP-PLYP-D3(BJ)": 11.73, "CCSD(T)": 11.75}, {"member": "e⁻ + GeH2Cl → GeH2⁺ (as loosely held pieces) + Cl + 2 e⁻", "note": "GeH2⁺ has 2 stretched or broken Ge–H bonds (2.19 Å) and 1 new H–H contact at a bonding distance (0.77 Å). Without the long bonds, its pieces are Ge (Hirshfeld charge +0.82) and H2 (Hirshfeld charge +0.18). So this value isn't comparable with an intact ion's.", "ωB97M-V": 11.72, "PBE0-D3(BJ)": 11.94, "r²SCAN-D4": 12.17, "B2GP-PLYP-D3(BJ)": 11.77, "CCSD(T)": 11.85}, {"member": "e⁻ + GeH3Cl → GeH3⁺ + Cl + 2 e⁻", "ωB97M-V": 11.99, "PBE0-D3(BJ)": 12.08, "r²SCAN-D4": 12.2, "B2GP-PLYP-D3(BJ)": 11.98, "CCSD(T)": 12.05}], "agreement": {"margin": 0.05, "all methods": {"on_each_member's_sign": {"agree": 4, "disagree": 0}, "on_each_pair's_order": {"agree": 2, "disagree": 0, "too_close_to_tell": 4}}, "PBE0-D3(BJ) against ωB97M-V": {"on_each_member's_sign": {"agree": 4, "disagree": 0}, "on_each_pair's_order": {"agree": 3, "disagree": 0, "too_close_to_tell": 3}, "mean_difference": 0.167, "mean_absolute_difference_as_percent_of_the_mean_size": 1.4, "mean_absolute_difference_in_changes_between_members_as_percent_of_their_mean_size": 48.2}, "r²SCAN-D4 against ωB97M-V": {"on_each_member's_sign": {"agree": 4, "disagree": 0}, "on_each_pair's_order": {"agree": 2, "disagree": 0, "too_close_to_tell": 4}, "mean_difference": 0.352, "mean_absolute_difference_as_percent_of_the_mean_size": 3.0, "mean_absolute_difference_in_changes_between_members_as_percent_of_their_mean_size": 88.2}, "B2GP-PLYP-D3(BJ) against ωB97M-V": {"on_each_member's_sign": {"agree": 4, "disagree": 0}, "on_each_pair's_order": {"agree": 3, "disagree": 0, "too_close_to_tell": 3}, "mean_difference": 0.02, "mean_absolute_difference_as_percent_of_the_mean_size": 0.2, "mean_absolute_difference_in_changes_between_members_as_percent_of_their_mean_size": 21.2}, "CCSD(T) against ωB97M-V": {"on_each_member's_sign": {"agree": 4, "disagree": 0}, "on_each_pair's_order": {"agree": 3, "disagree": 0, "too_close_to_tell": 3}, "mean_difference": 0.0675, "mean_absolute_difference_as_percent_of_the_mean_size": 0.6, "mean_absolute_difference_in_changes_between_members_as_percent_of_their_mean_size": 34.1}}}, {"quantity": "the threshold at 0 K of dissociative attachment, with the electron on what remains, in eV", "methods_and_checks": ["A threshold is the least energy that an electron has to bring for the parts at rest, with no barrier or resonance calculated, and a negative one means that the step gives out energy. Single points in PySCF, in a triple-zeta basis with diffuse functions (quadruple zeta for CCSD(T)), on ωB97X-D3(BJ) structures, with a shared spin–orbit shift and, unless the value is vertical, zero-point energy. A member may never have been made. Each ion has the lowest form that any start reached. Other isomers weren't searched for, and may lie lower. Thresholds of attachment aren't checked against measurements."], "members": [{"member": "e⁻ + GeCl → Ge⁻ + Cl", "ωB97M-V": 2.91, "PBE0-D3(BJ)": 2.78, "r²SCAN-D4": 2.73, "B2GP-PLYP-D3(BJ)": 2.87, "CCSD(T)": 2.7}, {"member": "e⁻ + GeHCl → GeH⁻ + Cl", "ωB97M-V": 2.97, "PBE0-D3(BJ)": 2.82, "r²SCAN-D4": 2.72, "B2GP-PLYP-D3(BJ)": 2.92, "CCSD(T)": 2.82}, {"member": "e⁻ + GeH2Cl → GeH2⁻ + Cl", "ωB97M-V": 1.97, "PBE0-D3(BJ)": 1.98, "r²SCAN-D4": 1.97, "B2GP-PLYP-D3(BJ)": 2.0, "CCSD(T)": 1.9}, {"member": "e⁻ + GeH3Cl → GeH3⁻ + Cl", "ωB97M-V": 2.47, "PBE0-D3(BJ)": 2.49, "r²SCAN-D4": 2.47, "B2GP-PLYP-D3(BJ)": 2.55, "CCSD(T)": 2.47}], "agreement": {"margin": 0.05, "all methods": {"on_each_member's_sign": {"agree": 4, "disagree": 0}, "on_each_pair's_order": {"agree": 5, "disagree": 0, "too_close_to_tell": 1}}, "PBE0-D3(BJ) against ωB97M-V": {"on_each_member's_sign": {"agree": 4, "disagree": 0}, "on_each_pair's_order": {"agree": 5, "disagree": 0, "too_close_to_tell": 1}, "mean_difference": -0.0625, "mean_absolute_difference_as_percent_of_the_mean_size": 3.0, "mean_absolute_difference_in_changes_between_members_as_percent_of_their_mean_size": 18.9}, "r²SCAN-D4 against ωB97M-V": {"on_each_member's_sign": {"agree": 4, "disagree": 0}, "on_each_pair's_order": {"agree": 5, "disagree": 0, "too_close_to_tell": 1}, "mean_difference": -0.108, "mean_absolute_difference_as_percent_of_the_mean_size": 4.2, "mean_absolute_difference_in_changes_between_members_as_percent_of_their_mean_size": 27.0}, "B2GP-PLYP-D3(BJ) against ωB97M-V": {"on_each_member's_sign": {"agree": 4, "disagree": 0}, "on_each_pair's_order": {"agree": 5, "disagree": 0, "too_close_to_tell": 1}, "mean_difference": 0.005, "mean_absolute_difference_as_percent_of_the_mean_size": 1.9, "mean_absolute_difference_in_changes_between_members_as_percent_of_their_mean_size": 13.4}, "CCSD(T) against ωB97M-V": {"on_each_member's_sign": {"agree": 4, "disagree": 0}, "on_each_pair's_order": {"agree": 6, "disagree": 0}, "mean_difference": -0.108, "mean_absolute_difference_as_percent_of_the_mean_size": 4.2, "mean_absolute_difference_in_changes_between_members_as_percent_of_their_mean_size": 20.6}}}]}